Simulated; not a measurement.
{"material": "Cmcm CaTi₂O₄(001) on Fd-3m NdPt₂(111)", "family": "joints between two conductors", "design": {"substrate": "NdPt2", "film": "CaTi2O4", "fit": 1}, "method": "One abrupt interface between two stoichiometric slabs in vacuum, at 0 K, with the film strained to the substrate. Indices are on the axes of each space group's standard setting. Each crystal was relaxed beforehand in r²SCAN+rVV10 in VASP. The learned potential PET-MAD ranked its faces and endings, and with D3 chose the arrangement, and but for magnetic metals and some other magnets set the film's thinning and inner displacements and each slab's far face, which DFT holds as they are. r²SCAN+rVV10 in our DFT code (PAW, 480 eV, dipole correction) relaxed up to 6 Å on each side of the interface, and the same atoms of each slab alone, for up to three pairs of endings. The values are those of the pair with the highest work of separation less the cost of its two cuts, which is the potential's less what the bare slabs gain in DFT.", "check_against_measurements": {"summary": "The works were compared with published values for 30 pairs. The 6 pairs of solid elements, whose values rest on estimated surface energies, were 0.27 J/m² off (root mean square), but the 24 of a metal on a carbide, nitride or boride, mostly measured as liquid drops and then raised by 28% (the median by which the solid metals' calculated surface energies exceed their liquids' measured surface tensions), were 1.3 J/m² too high on average, and their differences hardly beat predicting none (1.15 against 1.26 J/m²). The work functions of 41 faces, nearly all of elements, were 0.31 eV off, and 0.11 eV too low on average. Works between other compounds, and the distance, are unchecked. About a fifth of the library was added after this comparison: most of its magnets, ordered alloys and semimetals, every crystal of over 24 atoms, and those with Pr, Nd or a noble gas.", "properties": {"work of separation": {"bar": "missed, with an error in a change of 1.18 J/m², against a bar of 0.45 and 1.44 for predicting no change", "least_change_taken_as_resolved": "1.45 J/m²"}, "contact potential": {"bar": "missed, with an error in a change of 0.41 eV, against a bar of 0.30 and 0.82 for predicting no change", "least_change_taken_as_resolved": "0.45 eV"}}}, "warnings": ["The 4f electrons of Nd are held in the core, as for a trivalent atom, by pslibrary's PAW files with an added f projector that was set by agreement with VASP.", "Nothing tests how far the two crystals would react in time, or whether this interface could be grown. Other faces, endings or oxygen contents can give very different values."], "substrate": {"formula": "NdPt2", "space_group": "Fd-3m", "lattice_lengths_A": [7.74, 7.74, 7.74], "face": "(111)", "cells_in_the_ending": 1, "outer_planes_before_relaxing": "Nd, Pt at 0.6 Å, Nd at 1.1 Å, Pt₃ at 2.8 Å", "on_the_relaxed_bare_face": "each element's outermost atom lies at a depth of 0.0 Å for Nd and 0.5 Å for Pt", "bare_work_function_eV": 3.68}, "film": {"formula": "CaTi2O4", "space_group": "Cmcm", "lattice_lengths_A": [3.07, 9.7, 10.027], "face": "(001)", "cells_in_the_ending": 1, "outer_planes_before_relaxing": "O, Ti at 0.4 Å, O at 1.1 Å, Ti at 1.7 Å", "on_the_relaxed_bare_face": "each element's outermost atom lies at a depth of 0.0 Å for O, 0.5 Å for Ti and 3.6 Å for Ca", "note": "The lattice lengths are the unstrained crystal's, and the bare levels the strained film's.", "bare_work_function_eV": 2.83}, "fit": "7 cells of CaTi₂O₄(001) on 4 of NdPt₂(111), with [5-10] along [1-21], in 103.8 Å² and 219 atoms; the film is strained by +4.4% and −4.7% in the plane and +0.7% along its normal", "values": {"work_of_separation_J_per_m2": 2.56, "shortest_distance_across_A": 2.31, "contact_potential_eV": -0.85}, "standard_errors": {"work_of_separation_J_per_m2": 0.11, "contact_potential_eV": 0.17}, "definitions": {"work_of_separation_J_per_m2": "The energy to part the interface into two relaxed slabs, with the film still strained.", "shortest_distance_across_A": "The shortest distance between an atom of the substrate and one of the film.", "contact_potential_eV": "The film's work function less the substrate's, on the bare faces that join.", "standard_errors": "Rough allowances for tied endings, a field in a slab, charge in r²SCAN's bands or a semimetal's gap on the k-mesh. They aren't statistical, and leave out the method's own error."}, "search": ["the learned potential PET-MAD, with D3's dispersion, relaxed 96 placings of 6 pairs of endings, and has a work of separation of 2.53 J/m² for this one", "NdPt₂ ends, before relaxing and in one cell of its face, in Nd, Pt at 0.6 Å, Nd at 1.1 Å, Pt₃ at 2.8 Å", "CaTi₂O₄ ends, before relaxing and in one cell of its face, in O, Ti at 0.4 Å, O at 1.1 Å, Ti at 1.7 Å", "the potential has no spin, and was given La in place of Nd"], "other_endings": ["in the same DFT with NdPt₂ ending in Pt, Nd at 0.6 Å, Pt₃ at 2.2 Å, which ranks 0.11 J/m² behind: contact potential −1.19 eV and work of separation 2.34 J/m², with a bare work function of 4.02 eV for NdPt₂ and O–Nd nearest across (its joined cell's furthest atom, of Nd, moved 0.57 Å; less sure, for an unsettled relaxation)", "in the same DFT with NdPt₂ ending in Pt, Nd at 0.6 Å, Pt₃ at 2.2 Å and CaTi₂O₄ ending in CaO, O at 1.4 Å, Ti at 1.9 Å, O at 2.5 Å, which ranks 0.45 J/m² behind: contact potential −1.36 eV and work of separation 2.00 J/m², with a bare work function of 4.02 eV for NdPt₂, a bare work function of 2.65 eV for CaTi₂O₄ and O–Nd nearest across (its joined cell's furthest atom, of Nd, moved 2.59 Å; less sure, for a rearranged joined cell and the start of a reaction or of mixing)", "another pair of endings ties with the first, in this ranking or in the potential's alone, so its values could have come first"], "bonding": "shortest distance across 2.31 Å (O–Nd, the film's atom first); contacts within 1.17 times their covalent radii and 0.7 Å of both atoms' shortest: O–Nd 14.5 per nm² at 2.31–2.88 Å, Ti–Pt 4.8 per nm² at 2.50–2.85 Å, Ti–Nd 3.9 per nm² at 3.07–3.22 Å", "structure": {"cell_A": [[0.0, 9.479, 0.0], [-10.946, 0.0, 0.0], [0.0, 0.0, 40.32]], "symbols": "Pt Pt Pt Nd Pt Nd Pt Pt Pt Nd Pt Nd Pt Pt Pt Nd Pt Nd Pt Pt Pt Nd Pt Nd Pt Pt Pt Nd Pt Nd Pt Pt Pt Nd Pt Nd Pt Pt Pt Nd Pt Nd Pt Pt Pt Nd Pt Nd Pt Pt Pt Nd Pt Nd Pt Pt Pt Nd Pt Nd Pt Pt Pt Nd Pt Nd Pt Pt Pt Nd Pt Nd Ca O O Ti O Ti O Ca O O Ti O Ti O Ca O O Ti O Ti O Ca O O Ti O Ti O Ca O O Ti O Ti O Ca O O Ti O Ti O Ca O O Ti O Ti O Ca O O Ti O Ti O Ca O O Ti O Ti O Ca O O Ti O Ti O Ca O O Ti O Ti O Ca O O Ti O Ti O Ca O O Ti O Ti O Ca O O Ti O Ti O Ca O O Ti O Ti O Ca O O Ti O Ti O Ca O O Ti O Ti O Ca O O Ti O Ti O Ca O O Ti O Ti O Ca O O Ti O Ti O Ca O O Ti O Ti O", "substrate_atoms": 72, "positions_from_the_learned_potential_A": [[-4.08, 2.36, 6.74], [-6.86, 2.36, 6.74], [-5.47, 4.77, 6.75], [-8.21, 4.74, 7.83], [-5.47, 3.16, 8.95], [-2.74, 1.58, 9.43], [-6.84, 3.95, 11.16], [-4.1, 3.95, 11.16], [-5.47, 1.58, 11.16], [-2.74, 1.58, 12.83], [-8.18, 4.73, 13.37], [-5.46, 3.16, 13.99], [-1.37, 0.74, 15.76], [-4.1, 0.78, 15.7], [-2.73, 3.15, 15.66], [-5.4, 3.25, 17.41], [-2.75, 1.63, 18.0], [-5.59, 0.27, 18.48], [-6.82, 7.1, 6.74], [-9.6, 7.1, 6.74], [-8.21, 0.03, 6.75], [-0.0, 0.0, 7.83], [-8.21, 7.9, 8.95], [-5.48, 6.32, 9.43], [-9.58, 8.69, 11.16], [-6.84, 8.69, 11.16], [-8.21, 6.32, 11.16], [-5.47, 6.32, 12.83], [-0.02, 0.01, 13.4], [-8.21, 7.91, 13.95], [-4.1, 5.54, 15.75], [-6.83, 5.54, 15.65], [-5.47, 7.92, 15.71], [-8.13, 7.99, 17.33], [-5.53, 6.39, 18.06], [-8.26, 4.8, 18.25], [-9.55, 2.36, 6.74], [-1.39, 2.36, 6.74], [-0.0, 4.77, 6.75], [-2.74, 4.74, 7.83], [-0.0, 3.16, 8.95], [-8.21, 1.58, 9.43], [-1.37, 3.95, 11.16], [-9.58, 3.95, 11.16], [-0.0, 1.58, 11.16], [-8.21, 1.58, 12.83], [-2.77, 4.75, 13.4], [-0.02, 3.15, 14.05], [-6.85, 0.82, 15.62], [-9.59, 0.78, 15.66], [-8.22, 3.17, 15.63], [-0.07, 2.94, 17.59], [-8.21, 1.61, 17.93], [-10.79, 9.11, 18.53], [-1.35, 7.1, 6.74], [-4.12, 7.1, 6.74], [-2.74, 0.03, 6.75], [-5.48, 0.0, 7.83], [-2.74, 7.9, 8.95], [-0.0, 6.32, 9.43], [-4.1, 8.69, 11.16], [-1.37, 8.69, 11.16], [-2.74, 6.32, 11.16], [-0.0, 6.32, 12.83], [-5.45, 9.47, 13.4], [-2.74, 7.9, 14.07], [-9.59, 5.53, 15.56], [-1.38, 5.51, 15.66], [-0.01, 7.88, 15.64], [-2.85, 7.88, 17.62], [-10.91, 6.21, 17.86], [-2.66, 4.73, 18.53], [-1.21, 7.55, 33.56], [-3.82, 5.65, 33.58], [-1.36, 5.49, 32.29], [-3.28, 6.04, 31.84], [-9.73, 5.4, 31.16], [-0.54, 6.1, 30.52], [-2.45, 6.68, 30.11], [-2.51, 4.69, 28.67], [-0.06, 6.41, 28.67], [-2.45, 6.68, 27.21], [-0.54, 6.1, 26.79], [-9.73, 5.4, 26.14], [-3.28, 6.04, 25.5], [-1.36, 5.47, 25.07], [-1.28, 7.45, 23.64], [-3.75, 5.71, 23.65], [-1.41, 5.47, 22.14], [-3.26, 6.08, 21.71], [-9.77, 5.34, 21.28], [-0.47, 6.07, 20.37], [-2.46, 6.77, 20.03], [-5.9, 6.2, 33.56], [-8.51, 4.29, 33.58], [-6.05, 4.14, 32.29], [-7.97, 4.68, 31.84], [-3.47, 4.04, 31.16], [-5.23, 4.74, 30.52], [-7.14, 5.32, 30.11], [-7.2, 3.33, 28.67], [-4.75, 5.06, 28.67], [-7.14, 5.32, 27.21], [-5.23, 4.75, 26.79], [-3.47, 4.04, 26.14], [-7.97, 4.69, 25.5], [-6.05, 4.11, 25.07], [-5.98, 6.11, 23.59], [-8.48, 4.35, 23.7], [-6.06, 4.05, 22.2], [-8.01, 4.6, 21.84], [-3.5, 4.06, 21.05], [-5.32, 4.78, 20.45], [-7.24, 5.29, 20.25], [-2.78, 0.78, 33.56], [-5.38, 8.36, 33.58], [-2.92, 8.2, 32.29], [-4.85, 8.75, 31.84], [-0.34, 8.1, 31.16], [-2.1, 8.81, 30.52], [-4.01, 9.39, 30.11], [-4.08, 7.4, 28.67], [-1.62, 9.12, 28.67], [-4.02, 9.38, 27.21], [-2.1, 8.81, 26.79], [-0.35, 8.1, 26.14], [-4.84, 8.75, 25.5], [-2.93, 8.17, 25.07], [-2.87, 0.7, 23.61], [-5.35, 8.44, 23.65], [-2.97, 8.13, 22.28], [-4.89, 8.7, 21.75], [-0.35, 8.11, 21.13], [-2.16, 8.83, 20.66], [-3.98, 9.27, 20.11], [-7.47, 8.91, 33.56], [-10.07, 7.0, 33.58], [-7.61, 6.85, 32.29], [-9.54, 7.39, 31.84], [-5.03, 6.75, 31.16], [-6.79, 7.45, 30.52], [-8.7, 8.03, 30.11], [-8.77, 6.04, 28.67], [-6.31, 7.77, 28.67], [-8.71, 8.03, 27.21], [-6.79, 7.46, 26.79], [-5.04, 6.75, 26.14], [-9.54, 7.4, 25.5], [-7.62, 6.82, 25.07], [-7.58, 8.81, 23.61], [-10.0, 7.11, 23.63], [-7.67, 6.87, 22.2], [-9.49, 7.43, 21.68], [-5.11, 6.68, 21.32], [-6.81, 7.29, 20.41], [-8.67, 8.09, 19.91], [-10.59, 4.84, 33.56], [-2.25, 2.94, 33.58], [-10.74, 2.79, 32.29], [-1.72, 3.33, 31.84], [-8.16, 2.69, 31.16], [-9.92, 3.39, 30.52], [-0.88, 3.97, 30.11], [-0.95, 1.98, 28.67], [-9.44, 3.7, 28.67], [-0.89, 3.97, 27.21], [-9.92, 3.39, 26.79], [-8.17, 2.69, 26.14], [-1.72, 3.33, 25.5], [-10.74, 2.76, 25.07], [-10.7, 4.78, 23.6], [-2.21, 3.04, 23.65], [-10.81, 2.76, 22.3], [-1.74, 3.35, 21.72], [-8.21, 2.61, 21.34], [-9.97, 3.29, 20.67], [-0.83, 3.92, 20.03], [-4.34, 3.49, 33.56], [-6.94, 1.59, 33.58], [-4.49, 1.43, 32.29], [-6.41, 1.98, 31.84], [-1.91, 1.33, 31.16], [-3.67, 2.03, 30.52], [-5.57, 2.61, 30.11], [-5.64, 0.63, 28.67], [-3.18, 2.35, 28.67], [-5.58, 2.61, 27.21], [-3.67, 2.04, 26.79], [-1.91, 1.33, 26.14], [-6.41, 1.98, 25.5], [-4.49, 1.4, 25.07], [-4.43, 3.38, 23.62], [-6.86, 1.65, 23.64], [-4.54, 1.37, 22.16], [-6.35, 2.02, 21.68], [-1.99, 1.3, 21.37], [-3.62, 1.97, 20.4], [-5.54, 2.62, 19.95], [-9.03, 2.14, 33.56], [-0.69, 0.23, 33.58], [-9.18, 0.08, 32.29], [-0.15, 0.62, 31.84], [-6.6, 9.46, 31.16], [-8.36, 0.68, 30.52], [-10.26, 1.26, 30.11], [-10.33, 8.75, 28.67], [-7.88, 0.99, 28.67], [-10.27, 1.26, 27.21], [-8.36, 0.68, 26.79], [-6.6, 9.46, 26.14], [-0.15, 0.62, 25.5], [-9.18, 0.05, 25.07], [-9.09, 2.02, 23.64], [-0.63, 0.29, 23.67], [-9.2, 0.03, 22.15], [-0.15, 0.64, 21.78], [-6.6, 9.44, 21.02], [-8.38, 0.73, 20.39], [-10.39, 1.38, 20.12]], "relaxed_positions_A": [[-4.08, 2.36, 6.74], [-6.86, 2.36, 6.74], [-5.47, 4.77, 6.75], [-8.21, 4.74, 7.83], [-5.47, 3.16, 8.95], [-2.74, 1.58, 9.43], [-6.84, 3.95, 11.16], [-4.1, 3.95, 11.16], [-5.47, 1.58, 11.16], [-2.74, 1.58, 12.83], [-8.17, 4.73, 13.32], [-5.46, 3.15, 13.96], [-1.36, 0.75, 15.68], [-4.1, 0.76, 15.62], [-2.75, 3.14, 15.62], [-5.42, 3.21, 17.34], [-2.77, 1.61, 17.89], [-5.61, 0.23, 18.42], [-6.82, 7.1, 6.74], [-9.6, 7.1, 6.74], [-8.21, 0.03, 6.75], [-0.0, 0.0, 7.83], [-8.21, 7.9, 8.95], [-5.48, 6.32, 9.43], [-9.58, 8.69, 11.16], [-6.84, 8.69, 11.16], [-8.21, 6.32, 11.16], [-5.47, 6.32, 12.83], [-0.02, 0.01, 13.37], [-8.22, 7.91, 13.92], [-4.09, 5.53, 15.67], [-6.82, 5.53, 15.56], [-5.47, 7.91, 15.63], [-8.13, 7.94, 17.25], [-5.51, 6.37, 17.93], [-8.26, 4.77, 18.09], [-9.55, 2.36, 6.74], [-1.39, 2.36, 6.74], [-0.0, 4.77, 6.75], [-2.74, 4.74, 7.83], [-0.0, 3.16, 8.95], [-8.21, 1.58, 9.43], [-1.37, 3.95, 11.16], [-9.58, 3.95, 11.16], [0.0, 1.58, 11.16], [-8.21, 1.58, 12.83], [-2.76, 4.74, 13.37], [-0.02, 3.16, 14.05], [-6.85, 0.78, 15.57], [-9.6, 0.78, 15.63], [-8.22, 3.15, 15.53], [-0.1, 2.86, 17.59], [-8.18, 1.63, 17.84], [-10.78, 9.04, 18.48], [-1.35, 7.1, 6.74], [-4.12, 7.1, 6.74], [-2.74, 0.03, 6.75], [-5.48, 0.0, 7.83], [-2.74, 7.9, 8.95], [-0.0, 6.32, 9.43], [-4.1, 8.69, 11.16], [-1.37, 8.69, 11.16], [-2.74, 6.32, 11.16], [0.0, 6.32, 12.83], [-5.46, 9.47, 13.36], [-2.73, 7.9, 14.03], [-9.58, 5.53, 15.47], [-1.38, 5.5, 15.62], [-0.03, 7.88, 15.6], [-2.89, 7.86, 17.52], [-10.88, 6.19, 17.78], [-2.66, 4.72, 18.47], [-1.21, 7.57, 33.45], [-3.81, 5.66, 33.46], [-1.35, 5.51, 32.17], [-3.27, 6.05, 31.72], [-9.72, 5.41, 31.04], [-0.53, 6.11, 30.4], [-2.44, 6.69, 29.99], [-2.51, 4.7, 28.55], [-0.05, 6.42, 28.55], [-2.45, 6.69, 27.09], [-0.53, 6.11, 26.67], [-9.72, 5.41, 26.02], [-3.27, 6.05, 25.38], [-1.36, 5.48, 24.96], [-1.28, 7.48, 23.5], [-3.75, 5.74, 23.55], [-1.42, 5.48, 22.01], [-3.23, 6.14, 21.58], [-9.79, 5.35, 21.23], [-0.44, 6.08, 20.22], [-2.45, 6.77, 19.86], [-5.9, 6.21, 33.45], [-8.5, 4.31, 33.46], [-6.04, 4.15, 32.17], [-7.97, 4.7, 31.72], [-3.46, 4.06, 31.04], [-5.22, 4.76, 30.4], [-7.13, 5.34, 29.99], [-7.2, 3.35, 28.55], [-4.74, 5.07, 28.55], [-7.14, 5.33, 27.09], [-5.22, 4.76, 26.67], [-3.47, 4.05, 26.02], [-7.96, 4.7, 25.38], [-6.05, 4.12, 24.96], [-5.99, 6.13, 23.48], [-8.47, 4.38, 23.58], [-6.06, 4.07, 22.06], [-7.99, 4.61, 21.7], [-3.49, 4.06, 20.94], [-5.3, 4.84, 20.32], [-7.24, 5.3, 20.09], [-2.77, 0.8, 33.45], [-5.37, 8.37, 33.46], [-2.92, 8.22, 32.17], [-4.84, 8.76, 31.72], [-0.34, 8.12, 31.04], [-2.1, 8.82, 30.4], [-4.0, 9.4, 29.99], [-4.07, 7.41, 28.55], [-1.61, 9.13, 28.55], [-4.01, 9.4, 27.09], [-2.09, 8.82, 26.67], [-0.34, 8.12, 26.02], [-4.84, 8.76, 25.38], [-2.92, 8.19, 24.96], [-2.87, 0.73, 23.49], [-5.35, 8.45, 23.55], [-2.97, 8.14, 22.14], [-4.87, 8.7, 21.65], [-0.37, 8.09, 21.04], [-2.15, 8.88, 20.49], [-3.99, 9.31, 20.01], [-7.46, 8.92, 33.45], [-10.06, 7.02, 33.46], [-7.61, 6.86, 32.17], [-9.53, 7.41, 31.72], [-5.03, 6.76, 31.04], [-6.79, 7.46, 30.4], [-8.69, 8.04, 29.99], [-8.76, 6.06, 28.55], [-6.3, 7.78, 28.55], [-8.7, 8.04, 27.09], [-6.79, 7.47, 26.67], [-5.03, 6.76, 26.02], [-9.53, 7.41, 25.38], [-7.61, 6.83, 24.96], [-7.58, 8.84, 23.46], [-10.0, 7.13, 23.52], [-7.67, 6.88, 22.05], [-9.49, 7.45, 21.55], [-5.12, 6.68, 21.24], [-6.77, 7.3, 20.29], [-8.62, 8.15, 19.76], [-10.59, 4.86, 33.45], [-2.25, 2.95, 33.46], [-10.73, 2.8, 32.17], [-1.71, 3.34, 31.72], [-8.15, 2.7, 31.04], [-9.91, 3.4, 30.4], [-0.88, 3.98, 29.99], [-0.94, 1.99, 28.55], [-9.43, 3.72, 28.55], [-0.88, 3.98, 27.09], [-9.91, 3.41, 26.67], [-8.16, 2.7, 26.02], [-1.71, 3.35, 25.38], [-10.74, 2.77, 24.96], [-10.69, 4.8, 23.47], [-2.21, 3.06, 23.54], [-10.8, 2.77, 22.17], [-1.71, 3.35, 21.61], [-8.22, 2.6, 21.27], [-9.93, 3.32, 20.52], [-0.81, 3.92, 19.89], [-4.33, 3.5, 33.45], [-6.94, 1.6, 33.46], [-4.48, 1.44, 32.17], [-6.4, 1.99, 31.72], [-1.9, 1.35, 31.04], [-3.66, 2.05, 30.4], [-5.57, 2.63, 29.99], [-5.63, 0.64, 28.55], [-3.18, 2.36, 28.55], [-5.57, 2.63, 27.09], [-3.66, 2.05, 26.67], [-1.9, 1.35, 26.02], [-6.4, 1.99, 25.38], [-4.48, 1.42, 24.96], [-4.43, 3.42, 23.49], [-6.86, 1.68, 23.54], [-4.54, 1.41, 22.03], [-6.33, 2.06, 21.55], [-1.99, 1.31, 21.27], [-3.59, 1.98, 20.25], [-5.5, 2.65, 19.81], [-9.02, 2.15, 33.45], [-0.68, 0.24, 33.46], [-9.17, 0.09, 32.17], [-0.15, 0.63, 31.72], [-6.59, 9.47, 31.04], [-8.35, 0.69, 30.4], [-10.26, 1.27, 29.99], [-10.32, 8.76, 28.55], [-7.87, 1.01, 28.55], [-10.26, 1.27, 27.09], [-8.35, 0.7, 26.67], [-6.59, 9.47, 26.02], [-0.15, 0.64, 25.38], [-9.17, 0.06, 24.96], [-9.09, 2.05, 23.52], [-0.64, 0.31, 23.57], [-9.21, 0.05, 22.01], [-0.15, 0.66, 21.65], [-6.61, 9.47, 20.95], [-8.36, 0.79, 20.23], [-10.37, 1.38, 19.97]], "largest_force_eV_per_A": 0.072}, "run_times": ["structure search with the learned potential PET-MAD and D3 (219 atoms): 819 s on 16 vCPUs (AMD EPYC).", "r²SCAN+rVV10 relaxation of a slab in our DFT code, 8 runs (72 to 219 atoms): 501 to 8,187 s each on 16 vCPUs (AMD EPYC, Intel Xeon).", "r²SCAN+rVV10 single point of a slab in our DFT code, 2 runs (219 atoms): 2,316 to 2,714 s each on 60 vCPUs (AMD EPYC, Intel Xeon).", "r²SCAN+rVV10 single point of a slab in our DFT code, 3 runs (72 to 147 atoms): 468 to 688 s each on 16 vCPUs (AMD EPYC).", "r²SCAN+rVV10 relaxation of a slab in our DFT code, 2 runs (72 to 219 atoms): 164 to 1,624 s each on 16 vCPUs (AMD EPYC).", "r²SCAN+rVV10 single point of a slab in our DFT code (72 atoms): 103 s on 16 vCPUs (AMD EPYC).", "r²SCAN+rVV10 single point of a slab in our DFT code (219 atoms): 599 s on 60 vCPUs (Intel Xeon)."]}